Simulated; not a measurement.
{"formula": "(H3O)2SnCl6·8H2O", "space_group": "P2_1/c", "property": "Bader charges", "method": {"name": "r²SCAN+rVV10, with Bader's analysis of the density", "program": "our DFT code", "known_error": "In our tests on over 100 crystals, our DFT code's and VASP's mean charges of an element differed by 0.01 e in the median, and by about 0.3 e at most, in perchlorates, where our DFT code's match a calculation with all the electrons."}, "notes": ["Sites are numbered by element in the order of the structure's list, and are given only where an element's atoms differ by 0.05 e or more.", "A Bader charge is not an oxidation state: in a salt it's usually smaller, and in an alloy it also counts how the atoms share the space.", "Our own script averages the atoms' charges, and gives any maximum of the density on a bond between two like atoms of a non-metal or metalloid to those atoms.", "The values leave out spin–orbit coupling.", "The remaining notes are on the crystal's structure and ground state.", "In a crystal of molecules, the gap in r²SCAN+rVV10 was typically 35 to 45% narrower than by G₀W₀ in our tests."], "values": {"mean_charges_e": {"Sn": 2.15, "O": -1.25, "H": 0.64, "Cl": -0.63}, "charges_of_unlike_sites_e": {"H1": 0.65, "H2": 0.64, "H3": 0.61, "H4": 0.61, "H5": 0.67, "H6": 0.65, "H7": 0.61, "H8": 0.67, "H9": 0.64, "H10": 0.68, "H11": 0.61}, "mean_basin_volumes_Å3": {"Sn": 12.4, "O": 18.1, "H": 1.8, "Cl": 31.3}}, "structure": {"cell": {"a": 8.912, "b": 7.047, "c": 16.001, "beta": 121.44}, "sites": [["Sn", "2a", 0, 0, 0], ["O", "4e", 0.1511, 0.0612, 0.3623], ["O", "4e", 0.1473, 0.1371, 0.7528], ["O", "4e", 0.4423, 0.5897, 0.902], ["O", "4e", 0.4408, 0.5738, 0.3432], ["O", "4e", 0.4837, 0.6445, 0.188], ["H", "4e", 0.044, 0.5147, 0.8196], ["H", "4e", 0.1406, 0.238, 0.7934], ["H", "4e", 0.1456, 0.0951, 0.4196], ["H", "4e", 0.1692, 0.2023, 0.7067], ["H", "4e", 0.324, 0.5428, 0.8892], ["H", "4e", 0.3333, 0.4946, 0.3163], ["H", "4e", 0.3705, 0.7047, 0.1466], ["H", "4e", 0.4338, 0.7257, 0.8779], ["H", "4e", 0.4836, 0.6067, 0.2471], ["H", "4e", 0.4783, 0.4996, 0.8636], ["H", "4e", 0.4643, 0.0039, 0.1022], ["Cl", "4e", 0.1535, 0.6196, 0.6668], ["Cl", "4e", 0.1644, 0.2008, 0.5593], ["Cl", "4e", 0.2314, 0.6299, 0.4761]], "relaxed_in": "r²SCAN+rVV10", "starting_structure": "a measured one from the Crystallography Open Database"}, "ground_state": {"method": "r²SCAN+rVV10", "program": "our DFT code", "energy_above_hull_meV_per_atom": 0, "magnetic_order": "none"}, "notes_on_the_results": {"notes": ["The remaining notes are on the crystal's structure and ground state.", "Its volume ends 5% smaller than in the measured structure from which it began. The calculation leaves out thermal and zero-point expansion."]}, "run_times": {"this_property": ["Our DFT code, r²SCAN+rVV10 single point with Bader charges (78 atoms, 48 k-points): 52 s on 16 vCPUs (Intel Xeon)."]}}